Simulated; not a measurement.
{"formula": "Zr2Fe3Ir", "space_group": "R-3m", "property": "Bader charges", "method": {"name": "r²SCAN, with Bader's analysis of the density", "program": "our DFT code", "known_error": "In our tests on over 100 crystals, our DFT code's and VASP's mean charges of an element differed by 0.01 e in the median, and by about 0.3 e at most, in perchlorates, where our DFT code's match a calculation with all the electrons."}, "notes": ["A Bader charge is not an oxidation state: in a salt it's usually smaller, and in an alloy it also counts how the atoms share the space.", "Our own script averages the atoms' charges, and gives any maximum of the density on a bond between two like atoms of a non-metal or metalloid to those atoms.", "Electrons between the atoms, as in an electride, count as an atom's unless the density has a maximum there.", "The values leave out spin–orbit coupling.", "The remaining notes are on the crystal's structure and ground state.", "r²SCAN can give a metal moments that are too large, or that the real one lacks, and can choose the wrong order."], "structure": {"cell": {"a": 5.026, "c": 12.774}, "sites": [["Zr", "6c", 0, 0, 0.376], ["Fe", "9d", 0.5, 0, 0.5], ["Ir", "3a", 0, 0, 0]], "relaxed_in": "r²SCAN", "starting_structure": "a calculated one from the Alexandria database"}, "values": {"mean_charges_e": {"Zr": 1.46, "Fe": -0.29, "Ir": -2.04}, "mean_basin_volumes_Å3": {"Zr": 14.2, "Fe": 14.0, "Ir": 22.7}}, "ground_state": {"method": "r²SCAN", "program": "our DFT code", "energy_above_hull_meV_per_atom": 0, "magnetic_order": "ferromagnetic"}, "run_times": {"this_property": ["Our DFT code, r²SCAN single point with Bader charges (6 atoms, 1,024 k-points, spin-polarised): 62 s on 4 vCPUs (AMD EPYC)."]}}